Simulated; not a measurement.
{"formula": "MgMn6Nb4O18", "space_group": "P3", "property": "band gap", "method": {"name": "HSE06, without phonons or spin–orbit coupling", "program": "dft", "known_error": "In our tests on 44 magnetic insulators of 3d metals, HSE06 missed the measured gap, mostly an edge of absorption, by 0.7 eV on average, and was usually too wide."}, "notes": ["The least direct gap is taken within one spin.", "HSE06's band edges were sought on its k-mesh, at points where the ground state's bands lie at or near their edges, and where its own levels pointed to a narrower gap. So a place that symmetry doesn't fix is usually taken from those bands, and is only rough.", "HSE06 can hold up moments and open a false gap in a compound that is really a metal, as many with one d electron or a mixed valence are.", "Coordinates of k are in the reciprocal axes of the conventional cell.", "The remaining notes are on the crystal's structure and ground state.", "r²SCAN+U can choose the wrong magnetic order, or give one to a crystal that really has none."], "caution": "The crystal's structure or ground state is in some doubt; see the notes after the results.", "values": {"band_gap_eV": 1.33, "gap_type": "indirect, but nearly direct", "valence_top_at": "near k = (0.67, −0.33, 0.11)", "conduction_bottom_at": "M", "least_direct_gap_eV": 1.36, "least_direct_gap_at": "M", "sizes_of_the_largest_moments_within_atomic_spheres_μB": {"Mn": 4.22}}, "structure": {"cell": {"a": 5.217, "c": 14.501}, "sites": [["Mg", "1a", 0, 0, 0.0111], ["Mn", "1a", 0, 0, 0.2149], ["Mn", "1a", 0, 0, 0.6998], ["Mn", "1b", "1/3", "2/3", 0.1955], ["Mn", "1b", "1/3", "2/3", 0.5133], ["Mn", "1b", "1/3", "2/3", 0.7094], ["Mn", "1b", "1/3", "2/3", 0.9198], ["Nb", "1c", "2/3", "1/3", 0.0577], ["Nb", "1c", "2/3", "1/3", 0.3393], ["Nb", "1c", "2/3", "1/3", 0.5519], ["Nb", "1c", "2/3", "1/3", 0.8446], ["O", "3d", -0.0127, 0.3093, 0.1083], ["O", "3d", 0.0237, 0.6583, 0.6069], ["O", "3d", 0.3458, 0.0109, 0.7835], ["O", "3d", 0.3596, 0.3429, 0.2792], ["O", "3d", 0.3727, 0.3115, 0.9497], ["O", "3d", 0.4223, 0.0165, 0.4555]], "relaxed_in": "r²SCAN+U (U = 1.7 eV on Mn)", "starting_structure": "a calculated one from the Materials Project"}, "ground_state": {"method": "r²SCAN+U", "program": "dft", "energy_above_hull_meV_per_atom": 86, "band_gap_eV": 0.55, "magnetic_order": "ferrimagnetic", "kind_of_order_is_decided_in_this_method": false}, "notes_on_the_results": {"notes": ["Both edges belong to the minority spin.", "The remaining notes are on the crystal's structure and ground state.", "The crystal's relaxation moved far from the starting structure.", "The magnetic order is undecided, since the lowest states are too close to rank with confidence."]}, "run_times": {"this_property": ["HSE06 single point with band energies (29 atoms, 32 k-points, bands at 1 k-point, spin-polarised): 2.7 min on 16 vCPUs (Intel Xeon)."]}}